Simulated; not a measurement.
{"formula": "AuRhSnSe3", "space_group": "Cmcm", "property": "optical response and colour of a metal", "method": {"name": "r²SCAN", "program": "dft", "known_error": "In our tests on 21 metals, its reflectance near 633 nm missed the measured one by 4 percentage points in the median, but by 19 to 28 in copper, TiN and AuAl₂, and in an earlier test by 38 in VN."}, "notes": ["The spectrum is that of independent particles, without local fields or spin–orbit coupling. The free electrons' damping isn't calculated, but taken as 0.1 eV. The transitions between bands are smeared by 0.1 eV, and their lifetimes, which would smooth peaks and dips, are left out.", "A reflectance is a flat surface's at normal incidence, and the colour is that of its mirror reflection in daylight. They and ε are means over polarisations. The film is free-standing and has that mean ε, and the sunlight is AM1.5G. The sphere is far smaller than the wavelength, and a value for a range is a mean over photon energy. The dip is the lowest clear local minimum from 390 to 750 nm, and its place is only rough.", "The lowest plasmon is taken as the first energy at which ε₁ rises through zero with an ε₂ under 2, or under 5 if that zero is sharp. The strongest peak of energy loss can lie far higher. Over 8 eV ε₁ often grazes zero, so the plasmon can be many eV wide, and another zero could have counted. Its energy hasn't been tested against measurement."], "values": {"unscreened_plasma_energy_of_free_electrons_eV": 1.89, "least_unscreened_plasma_energy_over_polarisations_eV": 1.39, "polarisation_of_plasmon_and_onset": "along c", "lowest_plasmon_eV": 16.83, "interband_onset_eV": null, "reflectance_percent": {"450 nm": 44, "550 nm": 43, "633 nm": 47, "650 nm": 48}, "permittivity_at_633_nm": {"ε1": 5.8, "ε2": 18}, "dip_in_reflectance": {"wavelength_nm": 500, "reflectance_percent": 40}, "interband_ε2": {"0.5 eV": 20, "0.75 eV": 22, "1 eV": 16, "1.25 eV": 16, "1.5 eV": 17, "2 eV": 17, "3 eV": 14, "5 eV": 6.9}, "colour_CIELAB": {"L*": 72, "a*": 4, "b*": 0, "C*": 4}, "sunlight_absorbed_by_an_opaque_piece_percent": 54, "daylight_through_a_10_nm_film_percent": 31, "width_of_hyperbolic_range_eV": 0.0, "absorption_of_a_small_sphere_in_water_um2_per_um3": {"400 to 700 nm": 13, "700 to 1350 nm": 4.6}, "mean_interband_ε2_from_800_to_2500_nm": 18}, "structure": {"cell": {"a": 3.803, "b": 14.764, "c": 9.831}, "sites": [["Au", "4c", 0, 0.3168, 0.25], ["Rh", "4a", 0, 0, 0], ["Sn", "4c", 0, 0.6784, 0.25], ["Se", "4c", 0, 0.0442, 0.25], ["Se", "8f", 0, 0.3899, 0.0207]], "relaxed_in": "r²SCAN", "starting_structure": "a calculated one from the Open Quantum Materials Database"}, "ground_state": {"method": "r²SCAN", "program": "dft", "energy_above_hull_meV_per_atom": 90, "magnetic_order": "none"}, "notes_on_the_results": {"notes": ["The free electrons' plasma energy is 1.89 eV (1.8 along a, 1.4 along b and 2.4 along c). The plasmon is given for light polarised along c, where the crystal conducts best. That polarisation's ε₁ first rises through zero at 0.36 eV, but with an ε₂ of 28 that is too damped to count as a plasmon. The lowest zero that is sharp, or has little loss, is the plasmon at 16.83 eV.", "Up to 8 eV, the mean ε₂ of the transitions between bands has local peaks of 23 at 0.7 eV, 19 at 1.7 eV and 16 at 2.8 eV. For light polarised along c, the ε₂ of the transitions between bands is already over 1 at 0.3 eV, the lowest energy that is looked at, so no onset is given. A clear window, in which it stays under 1 just above the plasmon, is looked for only where the plasmon lies under 5 eV.", "At 633 nm, by axis, ε is 4.3 + 16i along a, 7.6 + 14i along b and 5.3 + 23i along c. Depending on the polarisation, it reflects 46% along a, 42% along b and 53% along c, a contrast of 11 points.", "The absorption of a small sphere of it in water has no strong, clear peak between 0.5 and 5 eV, but rises to 69 μm² per μm³ by 5 eV. The sphere's plasmon needs ε₁ near −3.5 and a small ε₂.", "From 3.17 eV to 4.47 eV, ε₁ is negative for one polarisation and positive for another, and that is the widest of several such stretches. But to count as hyperbolic it has to be larger in size than ε₂ in both, and no such range is 0.05 eV wide. Within that stretch it comes nearest at 4.21 eV, where ε is −0.81 + 7.8i along a, 3.9 + 13i along b and −4.1 + 13i along c."]}, "run_times": {"this_property": ["r²SCAN single point with independent-particle optics (12 atoms, 270 k-points, 187 bands, k·p interpolation between the k-points): 3.2 min on 4 vCPUs (AMD EPYC)."]}}